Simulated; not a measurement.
{"formula": "BiP2O7", "space_group": "P2_1/c", "property": "Bader charges", "method": {"name": "r²SCAN, with Bader's analysis of the density", "program": "our DFT code", "known_error": "In our tests on over 100 crystals, our DFT code's and VASP's mean charges of an element differed by 0.01 e in the median, and by about 0.3 e at most, in perchlorates, where our DFT code's match a calculation with all the electrons."}, "notes": ["Sites are numbered by element in the order of the structure's list, and are given only where an element's atoms differ by 0.05 e or more.", "A Bader charge is not an oxidation state: in a salt it's usually smaller, and in an alloy it also counts how the atoms share the space.", "Our own script averages the atoms' charges, and gives any maximum of the density on a bond between two like atoms of a non-metal or metalloid to those atoms.", "Electrons between the atoms, as in an electride, count as an atom's unless the density has a maximum there.", "The values leave out spin–orbit coupling."], "caution": "The crystal's structure or ground state is in some doubt; see the notes after the results.", "values": {"mean_charges_e": {"Bi": 2.39, "P": 3.87, "O": -1.45}, "charges_of_unlike_sites_e": {"O1": -1.44, "O2": -1.43, "O3": -1.4, "O4": -1.6, "O5": -1.42, "O6": -1.4, "O7": -1.45}, "mean_basin_volumes_Å3": {"Bi": 15.7, "P": 2.9, "O": 16.7}}, "structure": {"cell": {"a": 7.185, "b": 8.602, "c": 10.017, "beta": 107.56}, "sites": [["Bi", "4e", 0.2192, 0.2346, 0.0065], ["P", "4e", 0.038, 0.5819, 0.2951], ["P", "4e", 0.4238, 0.0255, 0.7899], ["O", "4e", -0.008, 0.7243, 0.3695], ["O", "4e", 0.0101, 0.0707, 0.8631], ["O", "4e", 0.0746, 0.0774, 0.3609], ["O", "4e", 0.2651, 0.5978, 0.3083], ["O", "4e", 0.3843, 0.0625, 0.1674], ["O", "4e", 0.3778, 0.0671, 0.635], ["O", "4e", 0.4224, 0.1656, 0.8823]], "relaxed_in": "r²SCAN", "starting_structure": "a calculated one from the Materials Project"}, "ground_state": {"method": "r²SCAN", "program": "our DFT code", "energy_above_hull_meV_per_atom": 116, "magnetic_order": "none"}, "notes_on_the_results": {"notes": ["The basins leave out 6% of the cell, where the density is under 0.001 electrons per bohr³.", "The remaining notes are on the crystal's structure and ground state.", "Another structure of this formula, one from the Materials Project in space group P2_1, lies 7 meV per atom below the crystal.", "The ground state's bands, in r²SCAN, touch or overlap only slightly, and that functional can close a real gap."]}, "run_times": {"this_property": ["Our DFT code, r²SCAN single point with Bader charges (40 atoms, 144 k-points): 61 s on 16 vCPUs (AMD EPYC)."]}}